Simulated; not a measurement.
{"step": "Ni(PF3)4* → Ni(PF3)3* + PF3*", "covered_by": "Si*, 4 in the cell, or 2.6 a nm²", "face": "NiSi(111)", "about": "Part of a network of reactions for the thermal atomic layer deposition of NiSi on itself. The slab was cut from the crystal at rev-vdW-DF2's lattice (a = 5.156, b = 3.364, c = 5.600 Å), and is 8.2 Å thick, with its lowest 57% of atoms held and Ni and Si outermost. In rev-vdW-DF2 it had the lowest surface energy, by only 1 to 3%, of 39 endings of 9 low-index faces that aren't polar, each in its smallest cell, at chemical potentials midway between those of the film's equilibria with its two neighbouring solids. In rev-vdW-DF2's tests of this slab with Cl, CO and an adatom, a finer k-mesh than the energies' moved an energy of adsorption by up to 0.01 eV (0.8%), a wider cell (where the site was the same) by 0.009 eV (0.7%), and more held layers by 0.03 eV (2.3%), where the percentages are of those energies' mean size.", "method": "Plane-wave PAW DFT in our DFT code. rev-vdW-DF2 made the structures and vibrations, from starts that learned potentials proposed, and r²SCAN+rVV10, optB88-vdW and RPBE are single points on those structures. optB88-vdW is close kin to rev-vdW-DF2, so their agreement shows little. RPBE has no dispersion, so it binds large fragments too weakly, to the slab and to each other. A star marks what is adsorbed. Energies are electronic, with no zero-point energy unless they say so. PET-MAD ran with D3 dispersion. The slab is Ni56Si64, with its lowest 68 atoms held, in a cell of 1.54 nm² by 30 Å, with a dipole correction. Its k-mesh is 2×2 shifted for structures and 3×3 shifted for energies, which are extrapolated from a Gaussian smearing of 0.2 eV. Each energy had a search for lower electronic states. rev-vdW-DF2's also tested for a magnet, and the other methods have spin only where it found one. In a bond or a structure the slab's atoms are marked (s) and the layer's (l), and z is from the slab's highest atom under the layer alone. Atoms count as bonded within 1.22 times the sum of their covalent radii plus 0.1 Å, and hollows of different stacking aren't told apart. Wavenumbers are with the slab held still, so by the reduced mass the stretch of a bond to one of its atoms is too low, by up to about half where that atom is much the lighter. The layer is held still too, so the stretch of a heavy atom's bond to one of its light atoms can be several times too low. The layer serves as the surface. Its atoms stay near their places in the lowest arrangement found in which all touch the slab, and none of the slab's moves by over about 1.8 Å. Each energy is taken against that layer alone. Whatever the equation names is added to the whole layer. Whether such a layer would form, or last at a process's temperature, isn't tested here. Each reactant and product is at its lowest found, in a cell of its own with the whole layer. But Ni(PF3)4* was sought by landing the free molecule, so a lower form may lie behind a barrier. A path may pass through such a form, and the values still count from the given one.", "the_layer_alone_in_rev-vdW-DF2": {"copies_by_their_bonds": {"Si to 2 Ni and 3 Si": 4}}, "search": "The learned potential PET-MAD began 18 scans and 40 guesses with the bonds half made, and refined the lowest. DFT tried 3 of its lowest paths, and a lower one may exist. Moves between sites are taken to be faster than the step.", "known_errors": ["Against 15 barriers of small molecules on Ru, Rh, Ir and NiAl, derived from measurements (three are those of functionals that match molecular beams, one of them RPBE), the mean absolute error was 0.41 eV (46% of the mean size) in rev-vdW-DF2, 0.50 (55%) in r²SCAN+rVV10, 0.35 (39%) in optB88-vdW and 0.16 (18%) in RPBE. On average rev-vdW-DF2 put the 7 from the gas 0.56 eV (77%) too low, the 5 splittings on the surface 0.29 eV (31%) too low and the 3 recombinations 0.28 eV (22%) too high. In rev-vdW-DF2, 29 differences between them of over 0.2 eV (0.87 on average) were 58% off, and 86% had the right sign. So rev-vdW-DF2 missed our pass mark (0.2 eV and 25%, with differences under 50% off and 85% right in sign). RPBE met it. Trends between faces are barely tested. No measured case had a halogen, a precursor or a large ligand, or was on Mo or a silicide.", "In all 26 whole reactions that were checked against tabulated enthalpies (of metal halides, carbonyls and RuO₄), all four methods put the way from the gaseous precursor to the film too far uphill, by a mean 1.6 to 1.9 eV a molecule (47% to 57% of the mean size). Their spread doesn't show this error, and how it's shared among the steps is unknown.", "That check is of clean faces. Among spectators only two values were checked, water's binding among O on Ru and CO's barrier to burning among O on Rh (with 0.44 of a layer, against the measured 0.5), and the mean absolute error was 0.18 eV (20% of the mean size) in rev-vdW-DF2, 0.33 (37%) in r²SCAN+rVV10, 0.18 (21%) in optB88-vdW and 0.27 (30%) in RPBE. These are too few for a pass.", "A lower arrangement may exist. A fragment that is no step's reactant has seldom had such a start.", "Of 161 random states and tops on covered faces, a search twice as long from another seed found one lower by over 0.1 eV for 29 (18%), by 1.12 eV at most, and only a higher one for 25. It found one for 1 of the 2 that had none.", "In 14 random cases with no spin in the narrower cells, VASP's r²SCAN+rVV10 gave the saddles' heights over their two ends within 0.008 eV of this program's on average (1.0% of their mean size), and 0.04 eV at worst."], "outcome": "The top is a saddle that was converged on DFT's forces, with a negative curvature along its mode. DFT relaxations from its two sides gave the structures before and after it. Those could stop at 0.05 eV/Å, so either may be a shelf and no true minimum.", "top_above_the_reactants_eV": {"covered": {"rev-vdW-DF2": 0.98, "r²SCAN+rVV10": 1.17, "optB88-vdW": 0.91, "RPBE": 1.34, "range": "0.43 eV, 39% of their mean size (0.26 eV without RPBE)"}, "clean": {"rev-vdW-DF2": 0.93, "r²SCAN+rVV10": 0.93, "optB88-vdW": 0.91, "RPBE": 1.56}}, "top_above_the_free_molecule_eV": {"covered": {"rev-vdW-DF2": 0.44, "r²SCAN+rVV10": 0.54, "optB88-vdW": 0.16, "RPBE": 1.62, "range": "1.46 eV, 212% of their mean size (0.38 eV without RPBE)", "signs": "agree"}, "clean": {"rev-vdW-DF2": 0.4, "r²SCAN+rVV10": 0.3, "optB88-vdW": 0.18, "RPBE": 1.81}}, "rise_of_the_top_from_the_clean_face_eV": {"rev-vdW-DF2": 0.05, "r²SCAN+rVV10": 0.24, "optB88-vdW": -0.01, "RPBE": -0.19, "range": "0.43 eV, 351% of their mean size (0.25 eV without RPBE)", "signs": "differ, but only by RPBE's"}, "rates": {"about": "By transition-state theory, at kT/h over the highest in free energy of the top and the two sides, with no tunnelling, diffusion or count of equivalent paths. Where two fragments meet, a constant is per site, and is to be multiplied by both coverages. The adsorbate's atoms vibrate harmonically on a rigid slab, with imaginary modes and those under 50 cm⁻¹ raised to that, which understates the entropy of what is loosely bound. They leave out the layer's own vibrations and the entropy of its arrangements. The products apart have no energy here, so no rise to them is counted.", "°C": [200, 300, 400], "forward": {"rev-vdW-DF2_zero_point_change_to_the_top_eV": -0.05, "rev-vdW-DF2_prefactor_over_the_top_at_300_°C_per_s": "6.0e+12", "log10_rate_constant_per_s": {"rev-vdW-DF2": [2.8, 4.6, 5.9], "r²SCAN+rVV10": [0.9, 3.0, 4.5], "optB88-vdW": [3.6, 5.2, 6.4], "RPBE": [-1.0, 1.4, 3.2], "range": [4.6, 3.8, 3.2], "range_without_RPBE": [2.7, 2.2, 1.9]}}, "from_the_gas": {"about": "Of an ideal gas that is trapped at every collision, and then either leaves or takes this step, on 15 sites a nm².", "collisions_per_site_and_s_at_10_Pa": [4000.0, 3600.0, 3300.0], "log10_chance_per_collision": {"rev-vdW-DF2": [-9.1, -8.1, -7.4], "r²SCAN+rVV10": [-10.1, -8.9, -8.1], "optB88-vdW": [-6.1, -5.6, -5.2], "RPBE": [-21.6, -18.4, -16.2], "range": [15.5, 12.8, 11.0], "range_without_RPBE": [4.0, 3.3, 2.9]}}}, "in_rev-vdW-DF2": {"apart": {"Ni(PF3)4*": "no bond to the slab"}, "along_the_path": {"before": {"eV_against_the_top_on_the_structures_mesh": -0.97, "parting_Ni1–P7_Å": 2.1, "bonded": "no bond to the slab"}, "top": {"eV_against_the_top_on_the_structures_mesh": 0.0, "parting_Ni1–P7_Å": 2.78, "bonded": "Ni to 1 Si"}, "after": {"eV_against_the_top_on_the_structures_mesh": -1.6, "parting_Ni1–P7_Å": 6.21, "bonded": "Ni to 2 Si"}}, "at_the_top": {"bonds_to_the_slab_Å": {"Ni1–Si(l)": [2.6]}, "own_bonds_Å": {"Ni1–P3": 2.1, "F2–P3": 1.58, "P3–F4": 1.58, "P3–F5": 1.58, "Ni1–P7": 2.78, "F6–P7": 1.59, "P7–F8": 1.59, "P7–F9": 1.6, "Ni1–P11": 2.17, "F10–P11": 1.58, "P11–F12": 1.58, "P11–F13": 1.58, "Ni1–P15": 2.11, "F14–P15": 1.58, "P15–F16": 1.58, "P15–F17": 1.58}, "bader_charge_e": -0.15, "bader_charges_e": {"Ni1": 0.05, "F2": -0.79, "P3": 2.35, "F4": -0.81, "F5": -0.81, "F6": -0.79, "P7": 2.31, "F8": -0.81, "F9": -0.81, "F10": -0.78, "P11": 2.37, "F12": -0.79, "F13": -0.78, "F14": -0.79, "P15": 2.34, "F16": -0.8, "F17": -0.81}, "work_function_eV": {"the_layer_alone": 4.86, "with_it": 5.01}, "wavenumbers_cm-1": "93i 11 17 19 24 33 37 47 51 53 58 60 69 79 83 92 104 111 136 164 169 187 193 196 240 249 295 320 327 332 336 342 345 356 360 446 467 473 485 748 774 782 786 791 804 808 814 819 835 839 854", "structure_Å": "Ni1 0.00 0.00 3.54; F2 -2.87 0.03 4.81; P3 -2.09 0.11 3.44; F4 -2.82 1.39 2.88; F5 -2.94 -0.99 2.68; F6 2.05 2.63 4.71; P7 1.68 2.20 3.22; F8 3.01 1.37 2.91; F9 2.13 3.57 2.54; F10 1.61 0.41 6.40; P11 0.24 0.52 5.63; F12 -0.30 1.87 6.26; F13 -0.58 -0.48 6.53; F14 1.20 -2.49 5.07; P15 0.88 -1.92 3.63; F16 2.29 -2.23 2.98; F17 0.09 -3.18 3.09; Si(l) 0.12 -0.16 0.95"}}, "notes": ["Ni(PF3)4* is taken as it lands from the gas, with no full bond from its Ni to the slab. A form with one may be much lower, and may be the one in which it lands on another face.", "The two faces' tops are bound in unlike ways, so their difference includes a change of path.", "In RPBE the reactant lies above the free molecule at this structure, so barriers and rates from that state mean little there."], "run_times": ["a search for a fragment's layers with the learned potential PET-MAD (148 atoms): 4,664 s on 16 vCPUs (AMD EPYC).", "anneals by molecular dynamics, and relaxations with a learned potential, and not DFT (124 atoms): 151 s on one shared H100.", "relaxations with a learned potential, and not DFT (124 atoms): 2 s on one shared H100.", "rev-vdW-DF2 relaxation of a slab in our DFT code, 2 runs (124 atoms): 128 to 141 s each on 16 vCPUs (AMD EPYC).", "rev-vdW-DF2 single point on a slab in our DFT code, with a search for lower electronic states, 4 runs (124 to 141 atoms): 108 to 1,481 s each on 16 vCPUs (AMD EPYC, Intel Xeon).", "a search for a fragment's poses with the learned potential PET-MAD (141 atoms): 1,740 s on 16 vCPUs (AMD EPYC).", "a search for a step's saddles with the learned potential PET-MAD (141 atoms): 4,426 s on 16 vCPUs (Intel Xeon).", "rev-vdW-DF2 search for a saddle and its ends in our DFT code, with the learned potential PET-MAD choosing the steps, 2 runs (141 atoms): 2,048 to 8,491 s each on 16 vCPUs (AMD EPYC).", "r²SCAN+rVV10 single point on a slab in our DFT code, with a search for lower electronic states, 2 runs (124 to 141 atoms): 975 to 1,070 s each on 16 vCPUs (Intel Xeon).", "optB88-vdW single point on a slab in our DFT code, with a search for lower electronic states, 2 runs (124 to 141 atoms): 120 to 136 s each on 16 vCPUs (AMD EPYC).", "RPBE single point on a slab in our DFT code, with a search for lower electronic states, 2 runs (124 to 141 atoms): 50 to 408 s each on 16 vCPUs (AMD EPYC, Intel Xeon).", "rev-vdW-DF2 relaxation of a held top in our DFT code, with the learned potential PET-MAD choosing the steps (141 atoms): 190 s on 16 vCPUs (Intel Xeon).", "rev-vdW-DF2 force constants of an adsorbate by finite differences in our DFT code, 3 runs (141 atoms): 1,092 to 2,538 s each on 16 vCPUs (AMD EPYC, Intel Xeon)."]}